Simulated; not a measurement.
{"formula": "Cs3Y3ZrSe8", "space_group": "R-3m", "property": "effective masses", "method": {"name": "r²SCAN+rVV10 without spin–orbit coupling or phonons, as the bare bands' conductivity masses, averaged over each edge's carriers at 300 K", "program": "The DFT code and BoltzTraP2 26.3.1", "known_error": "In our tests against HSE06 with spin–orbit coupling, r²SCAN's mean masses were 8% off for the electrons of 12 semiconductors and 13% off for the holes of nine, which were mostly too light."}, "notes": ["A carrier's mass is the harmonic mean over directions.", "The distance to the next band is the least at one k-point, among the states within 0.1 eV of the edge.", "Spin–orbit coupling splits a degenerate valence top, and can make the holes' density-of-states mass lighter.", "The remaining notes are on the crystal's structure and ground state.", "The gap in r²SCAN+rVV10 is typically 20 to 30% too narrow, by our tests."], "values": {"electron_mass_mₑ": 0.68, "electron_masses_by_direction_mₑ": {"in the ab plane": 0.58, "along c": 1.1}, "electron_density_of_states_mass_mₑ": 0.65, "effective_density_of_conduction_states_at_300_K_per_cm3": 1.3e+19, "conduction_bottom_at": "Γ", "distance_to_the_next_conduction_band_eV": 0.19, "hole_mass_mₑ": 0.73, "hole_masses_by_direction_mₑ": {"in the ab plane": 0.5, "along c": 10}, "hole_density_of_states_mass_mₑ": 1.8, "effective_density_of_valence_states_at_300_K_per_cm3": 5.8e+19, "valence_top_at": "Γ", "distance_to_the_next_valence_band_eV": 0.0}, "structure": {"cell": {"a": 8.212, "c": 25.378}, "sites": [["Cs", "9d", 0.5, 0, 0.5], ["Y", "9e", 0.5, 0, 0], ["Zr", "3a", 0, 0, 0], ["Se", "6c", 0, 0, 0.2712], ["Se", "18h", 0.1593, 0.8407, 0.0605]], "relaxed_in": "r²SCAN+rVV10", "starting_structure": "a calculated one from the Alexandria database"}, "ground_state": {"method": "r²SCAN+rVV10", "program": "dft", "energy_above_hull_meV_per_atom": 5, "magnetic_order": "none"}, "notes_on_the_results": {"notes": ["Two bands meet at the valence top, to within 5 meV."]}, "run_times": {"this_property": ["r²SCAN+rVV10 single point with band energies, 6 runs (15 atoms, 25 k-points): from 6 s (bands at 17 k-points) to 41 s (bands at 320 k-points) on 16 vCPUs (Intel Xeon), summing to 2.6 min.", "BoltzTraP2, band interpolation and Boltzmann transport (15 atoms, 6 bands, 401 irreducible k-points): 8 s on 4 vCPUs (Intel Xeon).", "Together these used 42 vCPU-minutes."]}}